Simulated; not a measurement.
{"formula": "SrTiO3", "space_group": "R-3c", "property": "Seebeck coefficient against doping and temperature", "of": {"carriers": "holes"}, "method": {"name": "Boltzmann equation at a constant relaxation time, on HSE06's bands with spin–orbit coupling, as our own script fitted them to its levels and r²SCAN's", "program": "The DFT code and BoltzTraP2 26.3.1"}, "notes": ["BoltzTraP2 interpolated the bands from 251 k-points that symmetry leaves distinct, and misses further points near the edges by about 1 meV.", "Each mass is that of one parabolic band with as many holes and the same conductivity or Seebeck coefficient.", "The values without an axis are for grains of all orientations side by side.", "While one sign of carrier conducts, the coefficient depends on how the relaxation time changes with energy, and not on its length. The second set of values has scattering in proportion to the density of states, which in doped crystals missed measurements by more, nearly always falling short, and sometimes had the wrong sign.", "Doping only moves the Fermi level in the static crystal's bands, which is crude at 10²¹ per cm³. Phonon drag and polarons are left out, and whether the crystal can be so doped or so heated isn't calculated.", "The remaining notes are on the crystal's structure and ground state.", "The gap in r²SCAN is typically 20 to 30% too narrow, by our tests."], "caution": "Some of these results are doubtful; see the notes after them.", "values": {"net_doping_per_cm3": [1e+18, 1e+19, 1e+20, 1e+21], "seebeck_coefficient_microvolt_per_K": {"300 K": [741, 543, 346, 159], "600 K": [813, 615, 417, 221], "900 K": [849, 651, 452, 254]}, "seebeck_coefficient_with_scattering_by_density_of_states_microvolt_per_K": {"300 K": [686, 488, 297, 139], "600 K": [793, 595, 398, 209], "900 K": [836, 637, 439, 244]}, "seebeck_coefficient_by_axis_microvolt_per_K": {"a": {"300 K": [742, 544, 347, 159], "600 K": [814, 615, 417, 221], "900 K": [849, 651, 452, 254]}, "c": {"300 K": [740, 541, 345, 158], "600 K": [813, 614, 416, 220], "900 K": [849, 651, 452, 254]}}, "conductivity_over_relaxation_time_1e18_per_ohm_m_s": {"300 K": [0.015, 0.15, 1.5, 15], "600 K": [0.015, 0.15, 1.5, 15], "900 K": [0.015, 0.15, 1.5, 15]}, "conductivity_over_relaxation_time_by_axis_1e18_per_ohm_m_s": {"a": {"300 K": [0.015, 0.15, 1.5, 15], "600 K": [0.015, 0.15, 1.5, 15], "900 K": [0.015, 0.15, 1.5, 15]}, "c": {"300 K": [0.015, 0.15, 1.5, 15], "600 K": [0.015, 0.15, 1.5, 15], "900 K": [0.015, 0.15, 1.5, 15]}}, "fermi_level_below_the_valence_band_top_eV": {"300 K": [-0.15, -0.09, -0.03, 0.05], "600 K": [-0.36, -0.24, -0.12, 0.01], "900 K": [-0.58, -0.41, -0.23, -0.03]}, "conductivity_mass_in_electron_masses": {"300 K": [1.9, 1.9, 1.9, 1.9], "600 K": [1.9, 1.9, 1.9, 1.9], "900 K": [1.9, 1.9, 1.9, 1.9]}, "seebeck_mass_in_electron_masses": {"300 K": [6.8, 6.8, 6.8, 6.6], "600 K": [6.0, 6.0, 5.9, 5.7], "900 K": [5.2, 5.2, 5.2, 5.1]}, "highest_power_factor_over_relaxation_time_1e10_W_per_m_K2_s": {"300 K": 38, "600 K": 72, "900 K": 94}, "doping_at_that_power_factor_per_cm3": {"300 K": 1e+21, "600 K": 1e+21, "900 K": 1e+21}, "seebeck_coefficient_at_that_power_factor_microvolt_per_K": {"300 K": 159, "600 K": 221, "900 K": 254}, "gap_of_these_bands_eV": 3.39}, "structure": {"cell": {"a": 5.526, "c": 13.518}, "sites": [["Sr", "6a", 0, 0, 0.25], ["Ti", "6b", 0, 0, 0], ["O", "18e", 0.4815, 0, 0.25]], "relaxed_in": "r²SCAN", "starting_structure": "a calculated one from the Open Quantum Materials Database"}, "ground_state": {"method": "r²SCAN", "program": "dft", "energy_above_hull_meV_per_atom": 0, "magnetic_order": "none"}, "notes_on_the_results": {"notes": ["The bands are r²SCAN's, corrected by a fit to HSE06's own levels at 44 k-points. Near the edges the fit misses a point that is left out of it by about 1 meV, on average.", "The bands have a gap of 3.39 eV, against a gap of 2.31 eV in r²SCAN with spin–orbit coupling.", "Within 0.3 eV of their top, the valence bands have maxima at Γ (one valley, shared by 2 bands), at Γ (one valley, 0.03 eV lower) and at Γ (one valley, 0.30 eV lower).", "The highest power factor is sought among the dopings of 10¹⁷ to 10²¹ per cm³ that give the coefficient the carriers' own sign, and leave the Fermi level within 0.5 eV of the gap. At 300, 600 and 900 K it is still rising at one of those limits."], "on_the_method": {"known_error": "In our only tests with gaps over 1 eV in r²SCAN, on three oxides and TiCoSb, whose gaps reach 2.2 eV, it fell short of all 14 measured coefficients, typically by a third."}}, "run_times": {"this_property": ["r²SCAN+SOC single point with band energies, 3 runs (10 atoms, 4×4×4 k-mesh): from 11 s (bands at 44 k-points) to 18 s (bands at 112 k-points) on 16 vCPUs (AMD EPYC), summing to 44 s.", "r²SCAN+SOC single point with band energies (10 atoms, 4×4×4 k-mesh, bands at 10 k-points): 8 s on 4 vCPUs (AMD EPYC).", "Gaussian-process model of a hybrid's correction to the bands, 3 runs: 1 to 2 s each on 4 vCPUs (Intel Xeon), summing to 4 s.", "HSE06+SOC single point with band energies, 2 runs (10 atoms, 50 k-points, light settings): 59 s (bands at 15 k-points) and 64 s (bands at 19 k-points) on 16 vCPUs (AMD EPYC).", "BoltzTraP2, band interpolation and Boltzmann transport (10 atoms, 10 bands, 251 irreducible k-points): 9 s on 4 vCPUs (Intel Xeon).", "BoltzTraP2, band interpolation and search for valleys (10 atoms, 10 bands, 251 irreducible k-points): 3 s on 4 vCPUs (Intel Xeon).", "Together these used 46 vCPU-minutes."]}}